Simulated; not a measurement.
{"formula": "SnO", "space_group": "P4/nmm", "property": "point defect", "of": {"defect": "interstitial Cu"}, "method": {"name": "r²SCAN+rVV10 supercell at one k-point, searched from several starting structures in PBEsol, corrected for its size, and set against HSE06's band edges, with the energies of the states that are stable or nearly so from a larger supercell of 100 atoms", "program": "VASP 6.6.1, with our DFT code for the band edges and the permittivity, and pydefect 0.10.1 for the correction", "known_error": "This sort of defect wasn't checked systematically, but donors' levels deeper than 0.1 eV were 0.4 eV from measured ones on average, and anion vacancies' 0.6 eV; formation energies were 0.5 eV off for Schottky and Frenkel pairs, nearly all in halides, and a like calculation of neutral oxygen vacancies was 0.8 eV off; those tests had no larger supercell and no host whose gap r²SCAN closes."}, "notes": ["Charges from +3 to −1 were calculated, in a supercell of 48 atoms whose images lie 9.7 Å apart. There, at one mean-value k-point, away from Γ, VASP relaxed eight defect structures with PBEsol, and then, with r²SCAN+rVV10, the best at each charge that the defect held. A relaxation stops, often at its first step in the second functional, once it is predicted to gain under 4 meV more in the first or 8 meV in the second, and that gain is counted. One that runs out of steps may have up to 50 meV left. The size correction (after Kumagai and Oba) uses a static permittivity of 12 to 22 by axis, from our DFT code's perturbation theory with r²SCAN. That functional gives this crystal next to no gap, so the permittivity is a rough one, from a coarse k-mesh that avoids the points of high symmetry.", "Where Cu has a partly filled d or f shell, its levels are less sure, since r²SCAN misplaces such a shell.", "O₂ is taken as no richer than at 1000 K and 1 bar, and all else is at 0 K.", "The values leave out spin–orbit coupling."], "caution": "Some of these results are doubtful; see the notes after them.", "values": {"host_band_gap_eV": 0.27, "stable_charges": [1, 0], "transition_levels": [{"charges": "+1/0", "above_valence_band_eV": 0.26, "below_conduction_band_eV": 0.01, "kind": "shallow donor"}], "formation_energy_with_fermi_level_at_valence_band_top_eV": {"+1": 1.71, "0": 1.97}, "formation_energy_with_fermi_level_in_mid_gap_eV": 1.85, "growth_for_these_energies": {"favours_the_defect": "most", "chemical_potentials_from_elements_at_0_K_eV": {"Cu": -0.03}, "in_equilibrium_with": ["the phases into which the crystal would decompose, in its place", "solid SnO₂ from the Materials Project", "solid CuSn from the Materials Project"]}}, "structure": {"origin_choice": 2, "cell": {"a": 3.794, "c": 4.767}, "sites": [["Sn", "2c", 0.25, 0.25, 0.2403], ["O", "2a", 0.75, 0.25, 0]], "relaxed_in": "r²SCAN+rVV10", "starting_structure": "a measured one from the Crystallography Open Database"}, "ground_state": {"method": "r²SCAN+rVV10", "program": "our DFT code", "energy_above_hull_meV_per_atom": 39, "magnetic_order": "none"}, "notes_on_the_results": {"notes": ["Aligned by the mean electrostatic potential, HSE06's valence-band top lies 0.16 eV below r²SCAN+rVV10's, and its conduction-band bottom 0.09 eV above r²SCAN+rVV10's, whose gap is 0.02 eV with the supercell's settings. Since its bands meet or nearly do, r²SCAN+rVV10's edges needn't be the same states as HSE06's, so whatever rests on them is rough. Unless it is said below, a deep level stays put while those edges move, so its depth changes by that edge's shift.", "With r²SCAN+rVV10, VASP also relaxed the states that are stable or nearly so in a larger supercell, of 100 atoms whose images lie 12.3 Å apart, and corrected them likewise. That changed their energies by +0.04 eV at +1. The results include those changes, while the structures and any other state's energy are the first cell's. Counting from the valence-band top, the first cell alone gave (+1/0) shallow, about 0.011 eV from the conduction-band bottom by a hydrogen-like model.", "The level (+1/0) is shallow: no deeper state of its electron was found by a search that began in PBEsol, and a hydrogen-like model with a calculated band mass of 0.28 free-electron masses binds it by roughly 0.011 eV.", "At a charge of +1, it has 4 Sn at 2.44 Å and 2 O at 2.85 Å.", "These energies put the crystal 39 meV per atom above its competing phases of other formulas, so it is taken as level with them, which narrows the chemical potentials' range or fixes them. From its element at 0 K, whatever else that would form, it costs 0.03 eV less.", "With so narrow a gap in r²SCAN the bands are far from parabolic, so the band mass is rough, and so is a shallow level's depth. Only the nearest neighbours are listed, so longer bonds may be left out.", "The remaining notes are on the crystal's structure and ground state.", "Only estimates put some other structures of this formula higher, so one may still be lower. They rest partly on a stored DFT result in our DFT code's r²SCAN+rVV10, and partly on structures that a learned potential relaxed, and DFT didn't.", "The ground state's bands, in r²SCAN+rVV10, touch or overlap only slightly, and that functional can close a real gap."]}, "run_times": {"this_property": ["Our DFT code, r²SCAN single point, 2 runs (4 atoms): 3 s (150 k-points) and 3 s (588 k-points) on 4 vCPUs (AMD EPYC).", "Our DFT code, r²SCAN single point with band energies, 3 runs (4 atoms): from 3 s (320 k-points, bands at 12 k-points) to 4 s (320 k-points, bands at 175 k-points) on 4 vCPUs (AMD EPYC), summing to 10 s.", "Our DFT code, r²SCAN single point with band energies (4 atoms, 320 k-points, bands at 899 k-points): 4 s on 16 vCPUs (AMD EPYC).", "Our DFT code, HSE06 single point with band energies (4 atoms, 216 k-points, bands at 1 k-point): 10 s on 16 vCPUs (AMD EPYC).", "Our DFT code, r²SCAN DFPT permittivity and Born charges with their ground state (4 atoms, 108 k-points): 29 s on 4 vCPUs (AMD EPYC).", "Our DFT code, r²SCAN DFPT Γ-point phonons with their ground state (4 atoms, 108 k-points): 23 s on 4 vCPUs (AMD EPYC).", "pydefect, finite-size charge corrections, 9 runs: 2 s each on 4 vCPUs (AMD EPYC), summing to 18 s.", "Its runs, timed or not, include those on the perfect crystal, and any on an element, but not those behind its hull of competing phases."]}}